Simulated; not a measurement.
{"formula": "AgVOF4", "space_group": "P2_1/c", "property": "effective masses", "method": {"name": "r²SCAN without spin–orbit coupling or phonons, as the bare bands' conductivity masses, averaged over each edge's carriers at 300 K", "program": "The DFT code and BoltzTraP2 26.3.1"}, "notes": ["A carrier's mass is the harmonic mean over directions.", "The distance to the next band is the least at one k-point, among the states within 0.1 eV of the edge.", "A density-of-states mass gives the effective density of states at 300 K, and can lie under the conductivity mass where a band isn't parabolic.", "Values are capped at 50 mₑ. A heavier mass is only rough, and the interpolation's noise can make it far too light.", "Coordinates of k are in the reciprocal axes of the conventional cell.", "The remaining notes are on the crystal's structure and ground state.", "r²SCAN puts Cu's and Ag's filled d levels too high, so such a compound's gap is typically 1 to 2 eV too narrow, and can close."], "caution": "Some of these results are doubtful; see the notes after them.", "values": {"electron_mass_mₑ": "over 50", "electron_masses_by_direction_mₑ": {"at 13° from a": 33, "along b": "over 50", "at 13° from the normal to the ab plane": "over 50"}, "electron_density_of_states_mass_mₑ": 35, "effective_density_of_conduction_states_at_300_K_per_cm3": 5.2e+21, "conduction_bottom_at": "near k = (0.43, 0.41, 0.14)", "distance_to_the_next_conduction_band_eV": 0.0, "hole_mass_mₑ": 6.7, "hole_masses_by_direction_mₑ": {"along b": 4.4, "along a": 4.6, "normal to the ab plane": "over 50"}, "hole_density_of_states_mass_mₑ": 9.0, "effective_density_of_valence_states_at_300_K_per_cm3": 6.8e+20, "valence_top_at": "zone-boundary point k = (0.5, 0, 0)", "distance_to_the_next_valence_band_eV": 0.0}, "structure": {"cell": {"a": 5.44, "b": 4.913, "c": 13.816, "beta": 98.56}, "sites": [["Ag", "4e", 0.1741, -0.0319, 0.4158], ["V", "4e", 0.3414, -0.0022, 0.1419], ["O", "4e", 0.1695, 0.7041, 0.5712], ["F", "4e", 0.1164, 0.212, 0.1877], ["F", "4e", 0.3893, 0.2223, 0.5598], ["F", "4e", 0.3505, 0.1099, 0.8716], ["F", "4e", 0.3811, 0.6754, 0.7592]], "relaxed_in": "r²SCAN", "starting_structure": "a calculated one from the Materials Project"}, "ground_state": {"method": "r²SCAN", "program": "dft", "energy_above_hull_meV_per_atom": 0, "magnetic_order": "none"}, "notes_on_the_results": {"notes": ["The conduction band comes within 0.02 eV of its bottom at the zone-boundary point k = (0.5, 0, 0) too.", "Electrons, whose edge lies at a point near k = (0.43, 0.41, 0.14): 33.0 mₑ at 13° from a, 61 along b and 110 at 13° from the normal to the ab plane, with a harmonic mean of 54. Their band comes within 0.02 eV of that edge at the zone-boundary point k = (0.5, 0, 0), where the gap counts as direct. Their density-of-states mass, with all bands and valleys, is 35.1 mₑ. At the edge's own wavevector, the next band lies 0.01 eV higher. Among the states within 0.1 eV of the edge, that vertical distance falls to zero.", "Holes, whose edge lies at the zone-boundary point k = (0.5, 0, 0): 4.39 mₑ along b, 4.56 along a and over 760 normal to the ab plane, with a harmonic mean of 6.69. Their density-of-states mass, with all bands and valleys, is 9.00 mₑ. At the edge's own wavevector, the next band lies 0.01 eV lower. Among the states within 0.1 eV of the edge, that vertical distance falls to zero.", "The gap of these bands, 1.81 eV, is well under HSE06's with spin–orbit coupling, 3.22, so their edges may be other states than the real ones, or have other shapes.", "The remaining notes are on the crystal's structure and ground state.", "The crystal's relaxation moved far from the starting structure."], "on_the_method": {"known_error": "We have no test on bands as narrow as its electrons' and holes', whose masses depend strongly on the functional, and whose real carriers often hop as small polarons."}}, "run_times": {"this_property": ["r²SCAN single point with band energies, 5 runs (28 atoms, 32 k-points): from 12 s (bands at 46 k-points) to 53 s (bands at 320 k-points) on 16 vCPUs (AMD EPYC), summing to 2.8 min.", "r²SCAN single point with band energies (28 atoms, 32 k-points, bands at 1 k-point): 19 s on 4 vCPUs (AMD EPYC).", "BoltzTraP2, band interpolation and Boltzmann transport (28 atoms, 14 bands, 382 irreducible k-points): 7 s on 4 vCPUs (AMD EPYC).", "Together these used 47 vCPU-minutes."]}}